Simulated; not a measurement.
{"film": "RuSi", "face": "CsCl-type RuSi(110)", "precursor": "Ru(acac)3", "co_reactants": ["SiCl4", "H2"], "abbreviations": {"Hacac": "acetylacetone (enol), C5H8O2", "acac": "acetylacetonate, C5H7O2"}, "about": "A calculated cycle of thermal atomic layer deposition (ALD), in growth on one face of the film itself, so it says nothing of nucleation on another material. Its values are calculated, and use a measurement only where they say so. The precursor and the process may never have been tried, and volatility wasn't calculated. * marks an adsorbed species, (g) a gas and (s) a solid. Formulas show which atoms are joined, and no multiple bonds.", "caveat": "In rev-vdW-DF2's tests of this slab with Cl, CO and an adatom, a finer k-mesh than the energies' moved an energy of adsorption by up to 0.03 eV (1.5%), a wider cell (where the site was the same) by 0.02 eV (1.1%), and more held layers by 0.04 eV (2.2%), where the percentages are of those energies' mean size. The film is taken to be this form of the crystal, though it may grow in another, or be amorphous.", "series": ["Thermal ALD on CsCl-type RuSi(110) with SiCl4 and then H2, in which the metal's precursor changes", "Thermal ALD on CsCl-type RuSi(110) from Ru(acac)3, in which the co-reactant changes", "Thermal ALD from Ru(acac)3 and SiCl4 and then H2, in which the film or its face changes"], "conditions": "Ru(acac)3 at 10 Pa for 2 s, then SiCl4 at 100 Pa for 10 s, then H2 at 100 Pa for 10 s, each followed by 5 s in vacuum.", "method": {"slab": "The slab was cut from the crystal at rev-vdW-DF2's lattice (a = 2.931 Å), and is 6.3 Å thick, with its lowest 50% of atoms held and Ru and Si outermost. In rev-vdW-DF2 it had the lowest surface energy of 8 endings of 5 low-index faces that aren't polar, each in its smallest cell, at chemical potentials midway between those of the film's equilibria with its two neighbouring solids.", "dft": "Plane-wave PAW DFT in our DFT code. Each adsorbed fragment and each step was calculated alone on a slab about 11 to 14 Å wide. Learned potentials proposed poses and paths, and rev-vdW-DF2 gave the structures and the adsorbates' harmonic vibrations. r²SCAN+rVV10, optB88-vdW and RPBE are single points on those. optB88-vdW is close kin to rev-vdW-DF2, so their agreement shows little. RPBE has no dispersion, and can leave a molecule unbound on those structures, which acts as a false barrier to its landing, so its kinetics means little for bulky precursors.", "network": "The steps were listed by rule: the loss of each ligand, the scissions of small fragments, chosen transfers of H and of ligands, and the ways to volatile products. A step outside that list may be faster. A metal complex or silane that any of our cycles doses is taken only in the pose in which it lands, even where a step makes it on the face. Some have a form that is lower by 0.2 to about 2 eV, so such a step can be far too slow. A larger ligand breaks down only by the one or two routes that a rough search with the learned potential PET-MAD found easiest, and takes H in one order. That choice matters: for one Ru precursor, adding other cycles' carbon fragments cut the growth 7 to 600 times, and the precursor's own deposition thousands of times.", "rates": "Harmonic transition-state theory, on the adsorbates' own modes less a saddle's lowest, with those under 50 cm⁻¹ raised to that, and ideal gases with their full entropy. There's no tunnelling, and equivalent paths count once. Diffusion and a molecule's landing in its adsorbed state are assumed to have no barrier. An atom joins or leaves a solid, with no barrier, as a bare adatom. On a flat face a lone one usually lies well above the solid, so the last ligand may leave more easily at a real step or island. A metal atom can also do so with one of the face's O, as at a kink, and in a further run with one halogen. Either can give etching, which may or may not be real. Where DFT's layers of a compound film's own elements, or of Al or Zn, gather into islands, atoms also pass straight between those and the solids, which can speed etching as well as growth, though a step's values are a lone adatom's. Other atoms first have to leave theirs.", "simulation": "Our own mean-field rate equations, with 15 sites a nm² and nothing fitted to measurements, ran from the clean face for up to 100 cycles. Residues can go on building up for thousands, so even a growth that isn't marked as still changing may later fall, or stop. By-products never return, one with a metal, Si or B but no C or H leaves no faster than its vapour pressure in that functional allows (where it isn't also a reactant, and the calculated solids and 100 Pa of O2 can make it up; RPBE's is often many powers of ten above the others', and can give false etching), and the face keeps its structure. In a cycle, residues stay on top and block the face, and a solid that their chemical potentials favour is only noted. The precursor was also run by itself, on the steps that all its cycles on this face share, and once more with its metal's carbides, nitrides, oxides and phosphides free to grow and one atomic layer of the film within reach. Any carbon of its own can also become graphite, with no barrier, in a third such run, and in no other. In those three its own O, and its N except on a nitride, are crowded as its other fragments are. No other solid has a surface of its own, so the model can miss the growth of an oxide that ends a real window. The cycles ended sooner only where they repeated exactly, or were very slow to integrate. Any others are marked as still changing if their deposit varied by over 5% plus 0.005 atoms a nm² in the last 30, unless they swing. A swing's mean can depend on the time steps. The metal and each calculated compound of the film's two elements can grow, with no barrier to nucleation or to mixing, though a bare metal atom reaches a compound only through its pure solid, and one atomic layer of the earlier film can react in each cycle, or in the whole of a reactant's run by itself. Many windows rest on that depth. Si or B that nothing takes up stays adsorbed, so its dose limits itself by assumption. Bare foreign adatoms that are under 1e-20 a site name no solid, unless the face also holds islands of them, or bare carbon chains. A gas whose solids weren't calculated is assumed to have another halide's vapour pressure: RuCl3 takes RuI3's. In rev-vdW-DF2 at 300 °C, 37 pairs of one metal's like chlorides, bromides and iodides, of which at least one was under 100 Pa, differed by a mean 0.8 powers of ten (6% of the free energy of vaporisation), and Mo's and Rh's fluorides by up to 4.", "crowding": "A fragment's binding weakens as in DFT's layers of it, or of one with the same two or more atoms other than H, and steeply beyond the densest, which a small cell can make too sharp for a large ligand. Any other, and NH3, is raised by the layer's spreading pressure times its van der Waals footprint, and if it's volatile by at most its binding. Any attraction in DFT's layers is left out, unless single atoms gather into islands. A gas with a calculated vapour pressure counts as volatile above 1e-4 Pa, a sharp switch that can itself start or stop the growth. Only this cycle's own layers lend their curves, so another cycle on this face may crowd the same fragment differently. A molecule that may lie on top of the layer takes almost no room, so one that evaporates slowly can pile up past a layer. A metal complex's saddle is raised as its reactants are, and any other by the mean of its two sides. There are no hydrogen bonds between unlike species, so NH3 and H2O are hindered too much. In 5678 of our rev-vdW-DF2 calculations of a fragment or a saddle in a layer of another, made after this rule was chosen, the mean rise was 0.52 eV, and 0.80 eV by this rule, whose mean error was 0.50 eV (77% of the rises' mean size). 40% of those layers were of O, CO, Cl or F, and 75% on pure metals. A full layer can jam, since a step's products need their whole size in it, which can give a false lack of growth. Growth can be very sensitive to those sizes: making one residue 7% smaller cut one cycle's a hundredfold, and giving fragments that differ only in H their own sizes, in place of one, moved some onsets by over 200 K, in several functionals alike. The model also assumes that H crowds only H, that bare metal atoms crowd only each other, that a co-reactant's own O, N, halogen, Si, B, Al or Zn species crowd only each other (but for O beside a halide or oxide precursor), and that all the rest crowd each other. In DFT's layers those groups do crowd each other. The assumption stands in for a real layer's defects and for reactions on top of it, so the groups' amounts can add up to more than a real face holds. One further run has a single group. Where a layer was calculated in two cells, and its lone fragment binds more strongly in the wider one than in the narrower, that gain is left out, as is any smaller repulsion."}, "checks_against_measurements": ["This model missed our pass mark against published processes (70% of each outcome right, and temperatures within 50 K, better than guessing their median and 75% in order). So did an earlier version, whose cases guided its changes. It ran at its own doses, on flat faces, and is fitted to no case, but wasn't built blind to any. Growth counted, self-limited or not, at any temperature that the paper tried, unless one foreign solid stayed favoured. The figures are rev-vdW-DF2's. Its new cases are too few for a pass. Of 6 processes that grew the metal, it grew it in 3, but all of those are just old cases with one more dose. In 6 that grew an oxide or a nitride, it grew no metal, but nothing else either. For 7 precursors, its temperatures of decomposition were a mean 219 K from the published ones (42% of the absolute temperature; +162 K with its sign), or 120 K (23%; +40 K) if their carbon can become graphite, against 85 K for guessing their median. Many of the published ones are only upper bounds, and one is disputed. On the old cases, which are no test of the changes, it grew the metal in 19 of the 24 that did (RPBE in 4, and rev-vdW-DF2 in 2 if every adsorbate crowds every other), and wrongly in 3 of the 11 that didn't. It was off by 78 K (16%; +58 K) in 18 lowest reported temperatures of growth, against 47 K for guessing, and by 267 K (50%; +255 K) in 8 of decomposition, or 126 K (24%; +37 K) with graphite, against 86 K. Temperatures outside 50 to 650 °C count as those ends, and without graphite 9 of the 15 precursors didn't decompose below 650 °C. Most of the processes that grew the metal burn the ligands of Ru, Rh or Ir, and none confirms the model's growth from a chloride, or of a silicide or an aluminide.", "Against the tabulated enthalpies of 26 whole reactions of 12 precursors (halides, carbonyls and RuO₄), for each molecule of precursor, the mean absolute error was 1.57 eV (47% of the mean size) in rev-vdW-DF2, 1.59 (47%) in r²SCAN+rVV10, 1.94 (57%) in optB88-vdW and 1.76 (52%) in RPBE. Every one was too far uphill in every method, so the methods' spread doesn't show this error. VASP repeated three of them in all but RPBE, and was a further 0.05 to 0.36 eV uphill (2% to 13% of the error). In rev-vdW-DF2, 93 differences between them of over 0.3 eV (5.1 on average) were 15% off, and 95% had the right sign. So rev-vdW-DF2 missed our pass mark (0.5 eV and 15%). For 3 that burn two precursors' ligands, the mean absolute error was 5.53 eV (8.9% of the mean size) in rev-vdW-DF2, 4.46 (7.1%) in r²SCAN+rVV10, 5.67 (9.1%) in optB88-vdW and 4.88 (7.8%) in RPBE. So rev-vdW-DF2 missed our pass mark (the same).", "Against 15 barriers of small molecules on Ru, Rh, Ir and NiAl, derived from measurements (three are those of functionals that match molecular beams, one of them RPBE), the mean absolute error was 0.41 eV (46% of the mean size) in rev-vdW-DF2, 0.50 (55%) in r²SCAN+rVV10, 0.35 (39%) in optB88-vdW and 0.16 (18%) in RPBE. On average rev-vdW-DF2 put the 7 from the gas 0.56 eV (77%) too low, the 5 splittings on the surface 0.29 eV (31%) too low and the 3 recombinations 0.28 eV (22%) too high. In rev-vdW-DF2, 29 differences between them of over 0.2 eV (0.87 on average) were 58% off, and 86% had the right sign. So rev-vdW-DF2 missed our pass mark (0.2 eV and 25%, with differences under 50% off and 85% right in sign). RPBE met it. Trends between faces are barely tested. No measured case had a halogen, a precursor or a large ligand, or was on Mo or a silicide.", "Against 9 binding energies of H, O and small molecules on Ru, Rh and Ir, derived from measurements, the mean absolute error was 0.33 eV (29% of the mean size) in rev-vdW-DF2, 0.49 (43%) in r²SCAN+rVV10, 0.33 (29%) in optB88-vdW and 0.29 (25%) in RPBE. In rev-vdW-DF2, all of them were too strong. RPBE's error is mostly that of NH₃ and two alkanes, which it binds too weakly or not at all. In rev-vdW-DF2, 7 differences between them of over 0.2 eV (0.61 on average) were 25% off, and 100% had the right sign. So rev-vdW-DF2 missed our pass mark (0.2 eV and 25%, with differences under 50% off and 85% right in sign). Trends between faces are barely tested. No measured case had a halogen, a precursor or a large ligand, or was on Mo or a compound."], "this_network": {"fragments": 88, "steps": {"with a saddle": 122, "with no saddle on their lowest proposed path": 2, "with an estimated top": 4, "dropped, since a fragment of theirs falls apart by itself": 1}, "layers": 17}, "how_steps_are_given": "Each functional's list is the reaction energy and the barrier (electronic, in eV), and log10 of the rate constant per second at 200, 300 and 400 °C. All are for the bare face, and count from reactants that lie apart, so crowding changes them. A rate is the constant times each reactant's coverage, and a landing's is for one site at its dose's pressure. The bonds and the prefactor are rev-vdW-DF2's, and the prefactor goes with the electronic barrier at 300 °C. The lists of fastest steps rank only scissions, chosen transfers and desorption, and not additions or most other reverse steps, which may be faster.", "cycle": {"simulation": "rev-vdW-DF2's at 400 °C", "outcome": "self-limited growth", "its last cycle's balance for each Ru atom, to two figures, without traces but with side reactions, which an endless supply of gas can make huge": "Ru(acac)3(g) + 9.8 SiCl4(g) + 20 H2(g) → 0.2 Ru2Si3(s) + 0.6 RuSi(s) + 0.077 CH3CHO(g) + 8.5 SiCl2(g) + 6.8 C2H4(g) + 0.15 C2H2(g) + 0.54 CO(g) + 0.3 CH4(g) + 22 HCl(g) + 5.4 H2O(g)", "route": "One closed route along that cycle's net flows, for one unit of RuSi. Others run beside it, so its net reaction needn't be the balance.", "net": {"reaction": "Ru(acac)3(g) + SiCl4(g) + 25/2 H2(g) → RuSi(s) + 15/2 C2H4(g) + 4 HCl(g) + 6 H2O(g)", "electronic energy, and free energy at 200, 300 and 400 °C with each gas at 1 bar, in eV": {"rev-vdW-DF2": [2.36, -0.18, -0.96, -1.69], "r²SCAN+rVV10": [2.52, -0.01, -0.8, -1.53], "optB88-vdW": [3.06, 0.52, -0.26, -1.0], "RPBE": [-0.24, -2.77, -3.56, -4.29]}, "agreement": "The functionals agree on the sign at 300 °C, where they differ by up to 3.30 eV, or 237% of its mean size.", "by_other_methods": {"about": "Enthalpy at 298 K, partly from measurement. The gases and the solid's free atoms are in each method, in Gaussians, with rev-vdW-DF2's vibrations. The atoms condense by their elements' measured enthalpies of sublimation (CRC Handbook, 2000), and a compound forms from its elements in rev-vdW-DF2. It has no spin–orbit coupling, whose lowering of a heavy atom would put deposition further downhill. No rate or simulation uses it. Against the tabulated enthalpies of 12 reductions of gaseous halides and oxides by H₂, the mean absolute error was 0.46 eV (20% of the mean size) in ωB97M-V, 0.55 (23%) in ωB97M(2) and 0.35 (15%) in CCSD(T). So ωB97M-V missed our pass mark (0.5 eV and 15%). On the 26 reactions by which the slabs' methods were checked, the mean absolute error was 0.72 eV (21% of the mean size) in ωB97M-V, 0.85 (25%) in ωB97M(2) and 0.32 (9.4%) in CCSD(T). On the 3 that burn ligands, the mean absolute error was 1.68 eV (2.7% of the mean size) in ωB97M-V, 1.68 (2.7%) in ωB97M(2) and 0.32 (2.1%) in CCSD(T) (on the 1 that gave a value). No scored case had Rh or Ir.", "enthalpy_at_25_°C_eV": {"ωB97M-V": 1.75, "ωB97M(2)": 2.16}}}, "doses": [{"dose": "Ru(acac)3", "sum": "Ru2Si3(s) + Ru(acac)3(g) → 3 RuSi(s) + 21/2 H2(g) + 15/2 C2* + 6 O*", "steps": [{"step": "Ru(acac)3(g) → Ru(acac)3*", "rev-vdW-DF2": [-1.25, 0.0, 3.6, 3.6, 2.8], "r²SCAN+rVV10": [-1.4, 0.0, 3.6, 3.6, 3.5], "optB88-vdW": [-1.32, 0.0, 3.6, 3.6, 3.3], "RPBE": [2.08, 2.08, -28.8, -24.9, -22.1]}, {"step": "Ru(acac)3* → Ru(acac)2* + acac*", "note": "Its top is the highest of several saddles.", "rev-vdW-DF2": [-1.48, 0.45, 8.8, 9.7, 10.3], "r²SCAN+rVV10": [-1.52, 0.36, 9.8, 10.5, 11.0], "optB88-vdW": [-1.39, 0.41, 9.3, 10.1, 10.6], "RPBE": [-1.03, 0.47, 8.7, 9.6, 10.2], "log10_prefactor": 13.7}, {"step": "Ru(acac)2* → Ru(acac)* + acac*", "note": "Its top is the highest of several saddles.", "rev-vdW-DF2": [0.38, 0.99, 2.4, 4.2, 5.4], "r²SCAN+rVV10": [0.51, 0.95, 2.9, 4.6, 5.8], "optB88-vdW": [0.32, 0.9, 3.4, 5.0, 6.2], "RPBE": [-0.53, 0.86, 3.8, 5.3, 6.4], "log10_prefactor": 12.9}, {"step": "Ru(acac)* → Ru(CH3C(O)CC(CH3)O)* + H*", "rev-vdW-DF2": [0.1, 0.99, 3.3, 4.8, 5.9], "r²SCAN+rVV10": [0.12, 1.11, 2.1, 3.8, 5.1], "optB88-vdW": [0.28, 1.03, 2.8, 4.4, 5.6], "RPBE": [0.83, 1.64, -3.6, -0.9, 1.1], "log10_prefactor": 13.5}, {"step": "Ru(CH3C(O)CC(CH3)O)* → Ru* + CH3C(O)CC(CH3)O*", "rev-vdW-DF2": [0.54, 5.3, 6.6, 7.5], "r²SCAN+rVV10": [0.51, 0.7, 4.9, 6.2, 7.1], "optB88-vdW": [0.28, 0.36, 8.4, 9.1, 9.6], "RPBE": [0.32, 0.63, 5.6, 6.8, 7.6], "log10_prefactor": 12.3}, {"step": "acac* → CH3C(O)CC(CH3)O* + H*", "times": "2", "rev-vdW-DF2": [-0.08, 0.59, 8.6, 9.5, 10.1], "r²SCAN+rVV10": [0.0, 0.64, 8.0, 9.0, 9.7], "optB88-vdW": [-0.17, 0.62, 8.2, 9.2, 9.9], "RPBE": [-0.27, 0.44, 10.2, 10.8, 11.3], "log10_prefactor": 14.7}, {"step": "CH3C(O)CC(CH3)O* → CH3CCC(CH3)O* + O*", "times": "3", "rev-vdW-DF2": [-0.03, 1.03, 2.1, 3.8, 5.1], "r²SCAN+rVV10": [-0.16, 0.92, 3.2, 4.8, 5.9], "optB88-vdW": [0.05, 1.18, 0.5, 2.5, 4.0], "RPBE": [0.46, 1.62, -4.2, -1.3, 0.7], "log10_prefactor": 12.9}, {"step": "CH3CCC(CH3)O* → CH3C(O)CCCH2* + H*", "times": "3", "rev-vdW-DF2": [0.38, 0.73, 6.2, 7.3, 8.1], "r²SCAN+rVV10": [0.28, 0.63, 7.2, 8.2, 8.9], "optB88-vdW": [0.54, 0.92, 4.2, 5.7, 6.8], "RPBE": [0.58, 0.93, 4.1, 5.6, 6.7], "log10_prefactor": 13.8}, {"step": "CH3C(O)CCCH2* → CH3CCCCH2* + O*", "times": "3", "rev-vdW-DF2": [0.41, 1.15, 1.4, 3.5, 4.9], "r²SCAN+rVV10": [0.35, 1.17, 1.2, 3.3, 4.8], "optB88-vdW": [0.39, 1.1, 2.0, 4.0, 5.4], "RPBE": [0.72, 0.8, 3.0, 4.5], "log10_prefactor": 13.6}, {"step": "CH3CCCCH2* → CH2CCCCH2* + H*", "times": "3", "rev-vdW-DF2": [0.32, 0.78, 5.7, 6.9, 7.8], "r²SCAN+rVV10": [0.28, 0.78, 5.7, 6.9, 7.8], "optB88-vdW": [0.38, 0.89, 4.5, 6.0, 7.0], "RPBE": [0.49, 0.94, 4.0, 5.5, 6.6], "log10_prefactor": 13.8}, {"step": "CH2CCCCH2* → CH2CC* + CH2C*", "times": "3", "rev-vdW-DF2": [-0.22, 0.8, 5.4, 6.8, 7.9], "r²SCAN+rVV10": [-0.19, 0.91, 4.2, 5.9, 7.0], "optB88-vdW": [-0.29, 0.74, 6.0, 7.4, 8.3], "RPBE": [-0.34, 0.67, 6.8, 8.0, 8.9], "log10_prefactor": 13.9}, {"step": "CH2CC* → CH2C* + C*", "times": "3", "rev-vdW-DF2": [0.08, 1.48, -3.0, -0.3, 1.6], "r²SCAN+rVV10": [-0.04, 1.4, -2.2, 0.3, 2.1], "optB88-vdW": [0.13, 1.59, -4.2, -1.3, 0.7], "RPBE": [0.53, 1.86, -7.1, -3.7, -1.3], "log10_prefactor": 12.6}, {"step": "CH2C* → CHC* + H*", "times": "6", "rev-vdW-DF2": [0.85, 1.44, -0.5, 2.0, 3.7], "r²SCAN+rVV10": [0.84, 1.44, -0.5, 2.0, 3.7], "optB88-vdW": [0.92, 1.54, -1.6, 1.1, 2.9], "RPBE": [0.91, 1.51, -1.3, 1.3, 3.2], "log10_prefactor": 14.6}, {"step": "CHC* → C2* + H*", "times": "6", "rev-vdW-DF2": [0.86, 1.57, -2.7, 0.1, 2.0], "r²SCAN+rVV10": [0.96, 1.71, -4.2, -1.2, 0.9], "optB88-vdW": [0.74, 1.4, -0.9, 1.5, 3.2], "RPBE": [0.86, 1.6, -3.0, -0.2, 1.7], "log10_prefactor": 13.8}, {"step": "2 C* → C2*", "times": "3/2", "note": "Its top isn't a converged saddle, but is held where a learned potential's was.", "rev-vdW-DF2": [-0.04, 0.5, 2.7, 4.3], "r²SCAN+rVV10": [0.17, 1.46, -2.1, 0.6, 2.5], "optB88-vdW": [-0.14, 1.2, 0.7, 2.9, 4.4], "RPBE": [-0.55, 1.02, 2.6, 4.4, 5.7], "log10_prefactor": 13.4}, {"step": "2 H* → H2*", "times": "21/2", "rev-vdW-DF2": [0.1, 0.2, 10.9, 11.2, 11.5], "r²SCAN+rVV10": [0.07, 0.17, 11.2, 11.5, 11.7], "optB88-vdW": [0.12, 0.24, 10.4, 10.8, 11.2], "RPBE": [0.05, 0.16, 11.3, 11.6, 11.8], "log10_prefactor": 12.9}, {"step": "H2* → H2(g)", "times": "21/2", "rev-vdW-DF2": [0.35, 0.35, 11.5, 12.1, 12.4], "r²SCAN+rVV10": [0.48, 0.48, 10.1, 10.9, 11.4], "optB88-vdW": [0.26, 0.26, 12.5, 12.8, 13.1], "RPBE": [0.13, 0.13, 13.0, 13.1, 13.1], "log10_prefactor": 15.1}, {"step": "Ru* → Ru(s)", "reaction_energy_eV": {"rev-vdW-DF2": -1.86, "r²SCAN+rVV10": -1.65, "optB88-vdW": -1.77, "RPBE": -1.63}}, {"step": "Ru2Si3(s) → 2 RuSi(s) + Si*", "times": "3/2", "reaction_energy_eV": {"rev-vdW-DF2": 0.74, "r²SCAN+rVV10": 0.75, "optB88-vdW": 0.87, "RPBE": 0.83}}, {"step": "2/3 Ru(s) + Si* → 1/3 Ru2Si3(s)", "times": "3/2", "reaction_energy_eV": {"rev-vdW-DF2": -1.12, "r²SCAN+rVV10": -1.31, "optB88-vdW": -1.09, "RPBE": -1.26}}]}, {"dose": "SiCl4", "sum": "SiCl4(g) → SiCl3* + Cl*", "steps": [{"step": "SiCl4(g) → SiCl4*", "rev-vdW-DF2": [-0.42, 0.0, 4.8, 4.8, 4.7], "r²SCAN+rVV10": [-0.52, 0.0, 4.8, 4.8, 4.7], "optB88-vdW": [-0.51, 0.0, 4.8, 4.8, 4.7], "RPBE": [0.4, 0.4, -2.8, -1.8, -1.0]}, {"step": "SiCl4* → SiCl3* + Cl*", "note": "Its top is the highest of several saddles.", "rev-vdW-DF2": [-1.08, 0.64, 5.7, 6.9, 7.7], "r²SCAN+rVV10": [-1.01, 0.72, 4.8, 6.1, 7.1], "optB88-vdW": [-0.97, 0.72, 4.8, 6.1, 7.0], "RPBE": [-0.61, 1.11, 0.7, 2.7, 4.1], "log10_prefactor": 12.5}]}, {"dose": "H2", "sum": "2 RuSi(s) + SiCl3* + 23 H2(g) + 15/2 C2* + Cl* + 6 O* → Ru2Si3(s) + 15/2 C2H4(g) + 4 HCl(g) + 6 H2O(g)", "steps": [{"step": "SiCl3* → SiCl2* + Cl*", "rev-vdW-DF2": [0.38, 0.8, 4.7, 6.2, 7.2], "r²SCAN+rVV10": [0.47, 0.9, 3.7, 5.3, 6.5], "optB88-vdW": [0.44, 0.8, 4.7, 6.2, 7.3], "RPBE": [0.43, 0.81, 4.7, 6.2, 7.2], "log10_prefactor": 13.2}, {"step": "SiCl2* → SiCl* + Cl*", "rev-vdW-DF2": [0.42, 0.55, 6.7, 7.8, 8.5], "r²SCAN+rVV10": [0.42, 0.59, 6.4, 7.5, 8.2], "optB88-vdW": [0.49, 0.58, 6.4, 7.5, 8.2], "RPBE": [0.52, 5.6, 6.9, 7.7], "log10_prefactor": 12.6}, {"step": "H2(g) → H2*", "times": "23", "rev-vdW-DF2": [-0.35, 0.0, 5.8, 5.7, 5.7], "r²SCAN+rVV10": [-0.48, 0.0, 5.8, 5.7, 5.7], "optB88-vdW": [-0.26, 0.0, 5.8, 5.7, 5.7], "RPBE": [-0.13, 0.0, 4.9, 4.8, 4.8]}, {"step": "SiCl* → Cl* + Si*", "rev-vdW-DF2": [0.71, 0.82, 3.9, 5.4, 6.5], "r²SCAN+rVV10": [0.86, 0.99, 2.1, 4.0, 5.2], "optB88-vdW": [0.72, 0.79, 4.2, 5.7, 6.7], "RPBE": [1.0, 1.05, 1.4, 3.4, 4.7], "log10_prefactor": 12.6}, {"step": "H2* → 2 H*", "times": "23", "rev-vdW-DF2": [-0.1, 0.09, 12.7, 12.8, 12.8], "r²SCAN+rVV10": [-0.07, 0.09, 12.7, 12.8, 12.8], "optB88-vdW": [-0.12, 0.12, 12.4, 12.5, 12.6], "RPBE": [-0.05, 0.1, 12.6, 12.7, 12.8], "log10_prefactor": 13.6}, {"step": "C2* + H* → CHC*", "times": "15/2", "rev-vdW-DF2": [-0.86, 0.71, 5.2, 6.5, 7.4], "r²SCAN+rVV10": [-0.96, 0.75, 4.8, 6.1, 7.1], "optB88-vdW": [-0.74, 0.66, 5.7, 6.9, 7.7], "RPBE": [-0.86, 0.74, 4.8, 6.2, 7.1], "log10_prefactor": 12.7}, {"step": "CHC* + H* → CH2C*", "times": "15/2", "rev-vdW-DF2": [-0.85, 0.59, 6.3, 7.4, 8.2], "r²SCAN+rVV10": [-0.84, 0.6, 6.2, 7.3, 8.1], "optB88-vdW": [-0.92, 0.62, 5.9, 7.1, 7.9], "RPBE": [-0.91, 0.6, 6.2, 7.3, 8.1], "log10_prefactor": 12.6}, {"step": "CH2C* + H* → CH2CH*", "times": "15/2", "rev-vdW-DF2": [-0.04, 0.21, 10.4, 10.8, 11.1], "r²SCAN+rVV10": [-0.1, 0.21, 10.5, 10.9, 11.1], "optB88-vdW": [-0.03, 0.25, 10.0, 10.4, 10.8], "RPBE": [-0.08, 0.21, 10.4, 10.8, 11.1], "log10_prefactor": 12.7}, {"step": "CH2CH* + H* → C2H4*", "times": "15/2", "rev-vdW-DF2": [-0.3, 0.6, 6.5, 7.6, 8.5], "r²SCAN+rVV10": [-0.23, 0.73, 5.0, 6.5, 7.5], "optB88-vdW": [-0.39, 0.62, 6.3, 7.5, 8.3], "RPBE": [-0.57, 0.48, 7.8, 8.7, 9.4], "log10_prefactor": 12.9}, {"step": "C2H4* → C2H4(g)", "times": "15/2", "rev-vdW-DF2": [0.98, 0.98, 6.7, 8.3, 9.5], "r²SCAN+rVV10": [1.08, 1.08, 5.6, 7.4, 8.7], "optB88-vdW": [0.92, 0.92, 7.3, 8.8, 9.9], "RPBE": [0.29, 0.29, 13.0, 13.1, 13.1], "log10_prefactor": 17.0}, {"step": "Cl* + H* → HCl*", "times": "4", "rev-vdW-DF2": [0.74, 0.8, 4.9, 6.3, 7.3], "r²SCAN+rVV10": [0.75, 0.88, 4.0, 5.6, 6.6], "optB88-vdW": [0.72, 0.8, 4.8, 6.2, 7.2], "RPBE": [0.59, 0.74, 5.5, 6.8, 7.7], "log10_prefactor": 13.3}, {"step": "HCl* → HCl(g)", "times": "4", "rev-vdW-DF2": [0.25, 0.25, 11.9, 12.2, 12.4], "r²SCAN+rVV10": [0.33, 0.33, 11.1, 11.6, 11.9], "optB88-vdW": [0.25, 0.25, 11.9, 12.2, 12.4], "RPBE": [-0.18, 0.0, 13.0, 13.1, 13.1], "log10_prefactor": 14.5}, {"step": "H* + O* → OH*", "times": "12", "rev-vdW-DF2": [0.05, 1.22, 0.3, 2.6, 4.1], "r²SCAN+rVV10": [0.17, 1.32, -0.7, 1.7, 3.4], "optB88-vdW": [-0.07, 1.26, -0.1, 2.2, 3.8], "RPBE": [-0.31, 0.5, 2.7, 4.2], "log10_prefactor": 13.3}, {"step": "2 OH* → H2O* + O*", "times": "6", "rev-vdW-DF2": [0.14, 0.44, 7.5, 8.1, 8.6], "r²SCAN+rVV10": [-0.05, 0.35, 8.4, 8.9, 9.2], "optB88-vdW": [0.41, 0.69, 4.9, 6.0, 6.7], "RPBE": [0.48, 0.83, 3.3, 4.7, 5.7], "log10_prefactor": 12.0}, {"step": "H2O* → H2O(g)", "times": "6", "rev-vdW-DF2": [0.44, 0.44, 10.8, 11.4, 11.8], "r²SCAN+rVV10": [0.56, 0.56, 9.5, 10.3, 10.9], "optB88-vdW": [0.43, 0.43, 10.9, 11.5, 11.9], "RPBE": [0.06, 0.06, 13.0, 13.1, 13.1], "log10_prefactor": 15.3}, {"step": "2 RuSi(s) + Si* → Ru2Si3(s)", "reaction_energy_eV": {"rev-vdW-DF2": -0.74, "r²SCAN+rVV10": -0.75, "optB88-vdW": -0.87, "RPBE": -0.83}}]}]}, "competing_reactions": {"fastest_steps_of_each_reactant_and_ligand": {"Ru(acac)3*": [{"step": "Ru(acac)3* → Ru(acac)3(g)", "rev-vdW-DF2": [1.25, 1.25, 10.1, 12.3, 13.1], "r²SCAN+rVV10": [1.4, 1.4, 8.4, 11.0, 12.7], "optB88-vdW": [1.32, 1.32, 9.3, 11.7, 13.1], "RPBE": [-2.08, 0.0, 13.0, 13.1, 13.1], "log10_prefactor": 23.3}, {"step": "Ru(acac)3* → Ru(acac)2* + acac*", "values": "as above"}, {"step": "Ru(acac)3* → Ru(CH3C(O)CC(CH3)O)(acac)2* + H*", "rev-vdW-DF2": [-1.22, 0.84, 6.3, 7.6, 8.6], "r²SCAN+rVV10": [-1.28, 0.92, 5.4, 6.9, 8.0], "optB88-vdW": [-1.29, 0.88, 5.8, 7.2, 8.3], "RPBE": [-0.96, 0.88, 5.8, 7.3, 8.3], "log10_prefactor": 15.0}], "SiCl4*": [{"step": "SiCl4* → SiCl4(g)", "rev-vdW-DF2": [0.42, 0.42, 11.8, 12.4, 12.8], "r²SCAN+rVV10": [0.52, 0.52, 10.7, 11.4, 11.9], "optB88-vdW": [0.51, 0.51, 10.8, 11.6, 12.1], "RPBE": [-0.4, 0.0, 13.0, 13.1, 13.1], "log10_prefactor": 16.0}, {"step": "SiCl4* → SiCl3* + Cl*", "values": "as above"}], "H2*": [{"step": "H2* → 2 H*", "values": "as above"}, {"step": "H2* → H2(g)", "values": "as above"}], "acac*": [{"step": "acac* → CH3C(O)CC(CH3)O* + H*", "values": "as above"}]}, "the_precursor_alone": {"about": "One dose and purge of the precursor on the clean face at 400 °C, in rev-vdW-DF2's simulation.", "gases_given_off_less_taken_up_per_nm2": {"H2(g)": 2.7, "Ru(acac)3(g)": -0.27, "CO(g)": 0.031, "CH3CHO(g)": 0.027, "C2H2(g)": 0.025}, "left_on_each_nm2": {"C2*": 1.7, "O*": 1.5, "C*": 0.45}, "one_of_its_routes": "3 RuSi(s) + Ru(acac)3(g) → Ru4Si3(s) + 21/2 H2(g) + 15/2 C2* + 6 O*", "steps": [{"step": "Ru(acac)3(g) → Ru(acac)3*", "values": "as above"}, {"step": "Ru(acac)3* → Ru(acac)2* + acac*", "values": "as above"}, {"step": "Ru(acac)2* → Ru(acac)* + acac*", "values": "as above"}, {"step": "Ru(acac)* → Ru(CH3C(O)CC(CH3)O)* + H*", "values": "as above"}, {"step": "Ru(CH3C(O)CC(CH3)O)* → Ru* + CH3C(O)CC(CH3)O*", "values": "as above"}, {"step": "acac* → CH3C(O)CC(CH3)O* + H*", "times": "2", "values": "as above"}, {"step": "CH3C(O)CC(CH3)O* → CH3CCC(CH3)O* + O*", "times": "3", "values": "as above"}, {"step": "CH3CCC(CH3)O* → CH3C(O)CCCH2* + H*", "times": "3", "values": "as above"}, {"step": "CH3C(O)CCCH2* → CH3CCCCH2* + O*", "times": "3", "values": "as above"}, {"step": "CH3CCCCH2* → CH2CCCCH2* + H*", "times": "3", "values": "as above"}, {"step": "CH2CCCCH2* → CH2CC* + CH2C*", "times": "3", "values": "as above"}, {"step": "CH2CC* → CH2C* + C*", "times": "3", "values": "as above"}, {"step": "CH2C* → CHC* + H*", "times": "6", "values": "as above"}, {"step": "CHC* → C2* + H*", "times": "6", "values": "as above"}, {"step": "2 C* → C2*", "times": "3/2", "values": "as above"}, {"step": "2 H* → H2*", "times": "21/2", "values": "as above"}, {"step": "H2* → H2(g)", "times": "21/2", "values": "as above"}, {"step": "Ru* → Ru(s)", "values": "as above"}, {"step": "4 RuSi(s) → Ru4Si3(s) + Si*", "times": "3/4", "reaction_energy_eV": {"rev-vdW-DF2": 1.35, "r²SCAN+rVV10": 1.62, "optB88-vdW": 1.16, "RPBE": 1.5}}, {"step": "4/3 Ru(s) + Si* → 1/3 Ru4Si3(s)", "times": "3/4", "reaction_energy_eV": {"rev-vdW-DF2": -1.29, "r²SCAN+rVV10": -1.57, "RPBE": -1.47}}]}, "by_thermodynamics": {"about": "Each reactant's most favourable overall reaction by itself or with the film, whatever its rate, among the calculated solids and this network's gases, by rev-vdW-DF2's free energy at 300 °C.", "Ru(acac)3": {"reaction": "3 RuSi(s) + Ru(acac)3(g) → 3 SiO2(s) + 4 Ru(s) + 39/4 C(s) + 21/4 CH4(g)", "electronic energy, and free energy at 200, 300 and 400 °C with each gas at 1 bar, in eV": {"rev-vdW-DF2": [-15.45, -17.51, -17.87, -18.21], "r²SCAN+rVV10": [-16.21, -18.27, -18.63, -18.97], "optB88-vdW": [-16.52, -18.58, -18.94, -19.27], "RPBE": [-13.16, -15.22, -15.58, -15.92]}, "agreement": "The functionals agree on the sign at 300 °C, where they differ by up to 3.36 eV, or 19% of its mean size."}, "SiCl4": "none", "H2": "none"}, "decomposition_in_the_gas": {"method": "Single points in Gaussian bases in our DFT code, on PBE0-D3(BJ) structures, for the single steps that a search with the learned potential OrbMol-v2 found likeliest. Saddles have transition-state theory's rates, and bonds that break without one a ceiling, from rejoining at every collision. The rates are for 10 Pa of the vapour in 100 Pa of N2, and are forward ones alone, so less is lost where the products rejoin. Surfaces, chains and routes of several steps aren't counted, and can be far faster. Against 5 measured rates of silanes' and aluminium alkyls' eliminations at high pressure, the rates were off by a mean factor of 18.1 in ωB97M-V, 19.8 in PBE0-D3(BJ) and 86.0 in r²SCAN-D4. As free-energy barriers, in ωB97M-V, 8 differences between them of over 0.2 eV (0.68 on average) were 29% off, and 100% had the right sign. So ωB97M-V missed our pass mark (tenfold, with differences under 50% off and 85% right in sign). No transition metal's rate was checked, nor the slowing at low pressure. These rates aren't in the simulation.", "Ru(acac)3": {"fastest_at_400_°C": "Ru(acac)3 → Ru(CH3C(O)CHCO)(acac)2 + CH3", "log10 of a ceiling on the calculated channels' forward rate per second at 200, 300 and 400 °C": {"ωB97M-V": [-11.2, -6.0, -2.2], "PBE0-D3(BJ)": [-10.8, -5.5, -1.7], "r²SCAN-D4": [-7.6, -3.1, 0.1], "ωB97M(2)": [-9.3, -4.5, -1.1]}}, "SiCl4": {"fastest_at_400_°C": "SiCl4 → SiCl3 + Cl", "log10 of a ceiling on the calculated channels' forward rate per second at 200, 300 and 400 °C": {"ωB97M-V": [-33.7, -25.2, -19.3], "PBE0-D3(BJ)": [-31.8, -23.6, -18.0], "r²SCAN-D4": [-31.6, -23.5, -17.9], "ωB97M(2)": [-33.3, -24.9, -19.1], "CCSD(T)": [-32.7, -24.4, -18.6]}}, "H2": {"fastest_at_400_°C": "H2 → 2 H", "log10 of a ceiling on the calculated channels' forward rate per second at 200, 300 and 400 °C": {"ωB97M-V": [-39.8, -31.6, -25.8], "PBE0-D3(BJ)": [-38.0, -30.1, -24.5], "r²SCAN-D4": [-39.4, -31.3, -25.6], "ωB97M(2)": [-39.8, -31.6, -25.8], "CCSD(T)": [-40.2, -31.9, -26.1]}}}}, "simulated_growth": {"about": "Simulated every 25 °C. Growth is the metal's atoms a nm² in the last cycle, and counts from 0.15. It's unlimited, as in chemical vapour deposition, if it's over 30 or if a dose of the precursor by itself still deposits over a quarter as much after 200 to 1,900 s of it, on the shared steps, which lack any traps or routes that this cycle's add. That deposit may then still be changing, by tenfold or more. What one reactant deposits otherwise is named at about that share, and etching is a net loss of the metal. Such rates assume an endless supply of gas. Self-limited growth needn't be saturated, since the cycle may clear the residues that stop a reactant by itself. A window is where growth is self-limited, the metal's share of the deposit is within 9 at.% of the film's, the precursor doesn't go on depositing with its residues, and no foreign solid is named. One is named only if it's favoured at the end of every dose (in unlimited growth, of the precursor's), among the elements and the incomplete set of compounds, nearly all binary, that were calculated. The face also has to hold over one atom a nm² of each of its foreign elements, even if only in whole ligands, so a solid may be favoured within a window too. Of several, the one that gains most for each of its atoms is named, though another may be more stable. All four functionals put every checked deposition from a halide, a carbonyl or RuO4 too far uphill, by about half of its enthalpy's mean size, so a lack of growth, or etching, may be false even where they agree.", "doubt": "At 400 and 475 °C in rev-vdW-DF2; 625 °C in r²SCAN+rVV10 the deposit's ratio of Si to Ru is over an eighth off 1, so some or all of it is another silicide or the metal, though it counts as RuSi. The precursor's carbon has no sink in the model's main runs, so any that stays shuts the face, and limits the growth by assumption. A lack of deposition by the precursor alone, or a window's upper end, is therefore no sign that it's stable. In the other limit, if its carbon can also become graphite with no barrier, which may be too easy, the precursor alone still stops up to 650 °C in rev-vdW-DF2. Other residues, or fragments that don't reach bare C, can still shut the face, so that is no sign of stability either. Near or below the simulated amounts of O*, DFT's layers rebuild the face or react, so their saturation is unsure, and a real face may go on reacting.", "rev-vdW-DF2": {"outcomes": {"50 to 250 °C": "no growth of RuSi, with solid SiO2 favoured", "275 to 375 °C": "self-limited growth, off the film's composition, with solid SiO2 favoured", "400 to 475 °C": "self-limited growth", "500 to 650 °C": "self-limited growth, off the film's composition"}, "°C": [100, 150, 200, 250, 300, 350, 400], "Ru in a cycle": [0, 0, 0.008, 0.08, 0.27, 0.29, 0.23], "Si in a cycle": [0, 0, 0.012, 0.12, 0.4, 0.44, 0.28], "Ru from the precursor alone, with no sink for its carbon": [0, 0, 0, 0, 0, 0, 0], "Ru from the precursor alone, if its residues can form solids, and its carbon graphite, with no barrier": [0, 0, 0, 0, 0, 0, 0], "still_changing_in_the_last_cycle": "100 °C", "C left in broken ligands by its first dose": [11, 12, 9.3, 9.0, 7.7, 5.4, 3.9], "at_250_°C_where_the_cycles_give_no_growth": {"left_on_each_nm2": {"Si*": 11, "O*": 11}, "most_limiting_step": "H* + O* → OH*, in the dose and purge of H2. Its barrier on the bare face is 1.22 eV. Made ten times faster both ways, it raises the growth a few cycles later from 0.08 to 0.28, the most of 31 tried that pile up no residue. Over the last 20 of 200 more cycles the mean growth is 0.28 with that haste, and 0.08 without."}}, "r²SCAN+rVV10": {"outcomes": {"50 to 300 °C": "no growth of RuSi, with solid SiO2 favoured", "325 to 450 °C": "self-limited growth, off the film's composition, with solid SiO2 favoured", "475 °C": "self-limited growth, off the film's composition", "500 to 625 °C": "self-limited growth", "650 °C": "self-limited growth, off the film's composition"}, "°C": [100, 150, 200, 250, 300, 350, 400], "Ru in a cycle": [0.0095, 0, 0, 0.025, 0.13, 0.26, 0.28], "Si in a cycle": [0.012, 0, 0, 0.038, 0.2, 0.39, 0.42], "Ru from the precursor alone, with no sink for its carbon": [0, 0, 0, 0, 0, 0, 0], "Ru from the precursor alone, if its residues can form solids, and its carbon graphite, with no barrier": [0, 0, 0, 0, 0.011, 0, 0], "still_changing_in_the_last_cycle": "75 to 100 and 200 °C", "C left in broken ligands by its first dose": [13, 13, 8.6, 8.8, 8.7, 7.1, 5.5], "at_300_°C_where_the_cycles_give_no_growth": {"left_on_each_nm2": {"Si*": 11, "O*": 8.6}, "most_limiting_step": "H* + O* → OH*, in the dose and purge of H2. Its barrier on the bare face is 1.32 eV. Made ten times faster both ways, it raises the growth a few cycles later from 0.13 to 0.27, the most of 40 tried that pile up no residue. Over the last 20 of 200 more cycles the mean growth is 0.27 with that haste, and 0.13 without."}}, "optB88-vdW": {"outcomes": {"50 to 425 °C": "no growth of RuSi, with solid SiO2 favoured", "450 to 475 °C": "self-limited growth, off the film's composition, with solid SiO2 favoured", "500 to 650 °C": "self-limited growth, off the film's composition"}, "°C": [100, 150, 200, 250, 300, 350, 400], "Ru in a cycle": [0, 0, 0, 0, 0.0095, 0.042, 0.1], "Si in a cycle": [0.026, 0, 0, 0, 0.014, 0.064, 0.12], "Ru from the precursor alone, with no sink for its carbon": [0, 0, 0, 0, 0, 0, 0], "Ru from the precursor alone, if its residues can form solids, and its carbon graphite, with no barrier": [0, 0, 0.0057, 0, 0, 0.0056, 0], "still_changing_in_the_last_cycle": "100 °C", "C left in broken ligands by its first dose": [12, 11, 8.6, 8.8, 9.0, 8.0, 6.3], "at_400_°C_where_the_cycles_give_no_growth": {"left_on_each_nm2": {"O*": 8.6}, "most_limiting_step": "2 OH* → H2O* + O*, in the dose and purge of H2. Its barrier on the bare face is 0.69 eV. Made ten times faster both ways, it raises the growth a few cycles later from 0.1 to 0.23, the most of 41 tried that pile up no residue. Over the last 20 of 200 more cycles the mean growth is 0.23 with that haste, and 0.1 without."}}, "RPBE": {"outcomes": {"50 to 650 °C": "no growth of RuSi"}, "°C": [100, 150, 200, 250, 300, 350, 400], "Ru in a cycle": [0, 0, 0, 0, 0, 0, 0], "Si in a cycle": [0, 0, 0, 0, 0, 0, 0], "Ru from the precursor alone, with no sink for its carbon": [0, 0, 0, 0, 0, 0, 0], "Ru from the precursor alone, if its residues can form solids, and its carbon graphite, with no barrier": [0, 0, 0, 0, 0, 0, 0], "C left in broken ligands by its first dose": [0, 0, 0, 0, 0, 0, 0], "at_400_°C_where_the_cycles_give_no_growth": {"left_on_each_nm2": {}}}, "rev-vdW-DF2, if every adsorbate crowds every other": {"50 to 275 °C": "no growth of RuSi, with solid SiO2 favoured", "300 to 325 °C": "self-limited growth, off the film's composition, with solid SiO2 favoured", "350 to 375 °C": "self-limited growth, with solid SiO2 favoured", "400 to 475 °C": "self-limited growth", "500 to 650 °C": "self-limited growth, off the film's composition"}, "rev-vdW-DF2, if a metal atom can join or leave the film with one halogen, as at a kink": {"50 to 250 °C": "no growth of RuSi, with solid SiO2 favoured", "275 to 375 °C": "self-limited growth, off the film's composition, with solid SiO2 favoured", "400 to 475 °C": "self-limited growth", "500 to 650 °C": "self-limited growth, off the film's composition"}}, "one_simulated_cycle": {"about": "Cycle 59 of rev-vdW-DF2's simulation at 400 °C, on each nm². Only the largest amounts are given.", "doses": [{"dose": "Ru(acac)3", "gases_given_off_less_taken_up": {"H2(g)": 2.4, "Ru(acac)3(g)": -0.23, "CO(g)": 0.041, "C2H2(g)": 0.02, "CH3CHO(g)": 0.018}, "left_after_its_purge": {"O*": 2.2, "C2*": 1.5, "C*": 0.43}, "change_in_solids": {"RuSi(s)": 0.7, "Ru2Si3(s)": -0.23}}, {"dose": "SiCl4", "gases_given_off_less_taken_up": {"SiCl4(g)": -2.3, "SiCl2(g)": 2.0, "CO(g)": 0.085, "HCl(g)": 0.012}, "left_after_its_purge": {"O*": 2.1, "Cl*": 1.5, "C2*": 1.4, "SiCl3*": 0.99, "C*": 0.45, "SiCl2*": 0.32}, "change_in_solids": {"RuSi(s)": 2.0, "Ru2Si3(s)": -1.0}}, {"dose": "H2", "gases_given_off_less_taken_up": {"H2(g)": -7.2, "HCl(g)": 5.1, "C2H4(g)": 1.6, "H2O(g)": 1.3, "CH4(g)": 0.071, "C2H2(g)": 0.014}, "left_after_its_purge": {"O*": 0.83}, "change_in_solids": {"RuSi(s)": -2.6, "Ru2Si3(s)": 1.3}}]}, "simulated_window_up_to_400_°C": {"rev-vdW-DF2": "400 °C", "r²SCAN+rVV10": "none", "optB88-vdW": "none", "RPBE": "none", "agreement": "The functionals disagree on whether there is one.", "rev-vdW-DF2, if every adsorbate crowds every other": "400 °C", "rev-vdW-DF2, if a metal atom can join or leave the film with one halogen, as at a kink": "400 °C", "what the precursor's own deposition leaves of each window if its carbon can also become graphite with no barrier": {"rev-vdW-DF2": "400 °C"}, "caveat": "Within rev-vdW-DF2's window, a long dose of the precursor by itself favours solid C. It might go on decomposing on that solid, which the model can't show, so a real window may end far lower.", "solids_within_a_cycle": "At 400 °C rev-vdW-DF2 favours solid C after Ru(acac)3, by 1.03 eV an atom; and C after SiCl4, by 1.03 eV an atom. The model keeps such atoms on top, for another dose to remove, so a real film may be less pure, or that solid.", "self-limited growth, without the window's other conditions": {"rev-vdW-DF2": "275 to 400 °C", "r²SCAN+rVV10": "325 to 400 °C", "optB88-vdW": "none", "RPBE": "none"}}}